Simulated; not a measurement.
{"formula": "KEuSiS4", "space_group": "P2_1/m", "property": "electric field gradients and quadrupole couplings", "method": {"name": "r²SCAN", "program": "dft", "known_error": "In our tests on 74 crystals, none a known magnet or with a U, 83 quadrupole couplings lay typically 10% from the measured ones, but small ones can be far off, and in four salts with nearly degenerate d orbitals Fe's Mössbauer splittings were mostly 1.6 to 3 times too large."}, "notes": ["The gradients are for atoms at rest. Vzz is the tensor's principal value of largest size. A coupling is the size of eQVzz/h, for the isotope's tabulated quadrupole moment Q (Stone, IAEA, INDC(NDS)-0833, 2021). A site's number counts its element's sites in the structure's order.", "Spin–orbit coupling is left out, which can move the gradients at and beside Eu. In our tests it moved some heavy elements' by next to nothing, and Bi's in Bi₂Se₃ by over half.", "The gradients are those of the magnetic state, whose order, uneven filling of the orbitals or slight distortion can give a site a gradient or an asymmetry that the structure's symmetry forbids. Where it makes a site's atoms differ, the largest is given. An NQR line leaves out the hyperfine field of that order, which would split it.", "The remaining notes are on the crystal's structure and ground state.", "r²SCAN can make the volume of a compound of divalent Eu 5% too small. It also binds trivalent Eu too weakly, by about 0.6 eV for each Eu atom beyond its usual error, in our test against measurement.", "r²SCAN can choose the wrong magnetic order in a metal."], "caution": "Some of these results are doubtful; see the notes after them.", "structure": {"cell": {"a": 6.616, "b": 6.445, "c": 8.693, "beta": 107.23}, "sites": [["K", "2e", 0.2272, 0.25, 0.4363], ["Eu", "2e", 0.2641, 0.25, 0.9451], ["Si", "2e", 0.7223, 0.25, 0.8196], ["S", "2e", 0.9052, 0.25, 0.0653], ["S", "2e", 0.9107, 0.25, 0.6633], ["S", "4f", 0.5051, 0.5021, 0.7783]], "relaxed_in": "r²SCAN", "starting_structure": "a calculated one from the Open Quantum Materials Database"}, "values": {"sites": {"K": {"Vzz_1e21_V_per_m2": 0.84, "asymmetry": 0.52, "Vzz_axis": "at 55° to its shortest bond (to S)", "isotope": "39K", "quadrupole_coupling_size_MHz": 1.22, "highest_NQR_line_MHz": 0.639}, "Eu": {"Vzz_1e21_V_per_m2": null}, "Si": {"Vzz_1e21_V_per_m2": -1.08, "asymmetry": 0.91}, "S1": {"Vzz_1e21_V_per_m2": 8.31, "asymmetry": 0.54, "isotope": "33S", "quadrupole_coupling_size_MHz": 14.0, "highest_NQR_line_MHz": 7.31}, "S2": {"Vzz_1e21_V_per_m2": 9.84, "asymmetry": 0.19, "isotope": "33S", "quadrupole_coupling_size_MHz": 16.5, "highest_NQR_line_MHz": 8.3}, "S3": {"Vzz_1e21_V_per_m2": 7.72, "asymmetry": 0.49, "isotope": "33S", "quadrupole_coupling_size_MHz": 13.0, "highest_NQR_line_MHz": 6.73}}}, "ground_state": {"method": "r²SCAN", "program": "dft", "energy_above_hull_meV_per_atom": 11, "magnetic_order": "ferromagnetic", "kind_of_order_is_decided_in_this_method": false}, "notes_on_the_results": {"notes": ["In 10²¹ V/m², Vzz comes out as +13.0 (asymmetry 0.33) at Eu. That isn't given as a value, since the f shell isn't half full, and this calculation can't be relied on for which of its orbitals are filled.", "At Si, S1, S2 and S3, a coarser mesh of k-points may change the gradient by up to a quarter, or by 0.04 × 10²¹ V/m² where it is small.", "Where the asymmetry is near 1, Vzz's sign and axis say little.", "The remaining notes are on the crystal's structure and ground state.", "The crystal lies 11 meV per atom above another structure of this formula, a measured one (COD 4319634) in space group P2_1.", "Its Eu has a moment of about 6 μB, which marks it as trivalent, or nearly so. The real trivalent ion has no moment in its ground state, since its orbital moment, which is left out here, cancels its spin. r²SCAN also puts its one empty majority-spin 4f level at or just above the Fermi level, which closes any real gap or makes it far too narrow.", "The magnetic order is undecided, since the lowest states are too close to rank with confidence.", "r²SCAN puts europium's filled 4f states too high, which often closes a gap, and then makes its magnetic order unreliable. In that functional the crystal's electrons nearly fill whole bands, so the real one may well be a semiconductor."]}, "run_times": {"this_property": ["r²SCAN single point with electric field gradients, 2 runs (14 atoms, spin-polarised): 65 s (240 k-points) and 2.1 min (528 k-points) on 16 vCPUs (AMD EPYC)."]}}